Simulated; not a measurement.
{"formula": "LaOs2", "space_group": "P6_3/mmc", "property": "relaxed structure and ground state", "method": {"name": "HSEsol", "program": "dft", "in_general": "The crystal is relaxed with density functional theory in a plane-wave PAW code, using HSEsol, a hybrid of PBEsol with a quarter of exact exchange at short range, with spin. DFT starts from a learned potential's guess (PET-MAD or PET-OMat) where that lies near the starting structure, and from the starting structure too where the guess goes far. A few collinear magnetic orders are tried wherever a moment survives, and the relaxation keeps the starting symmetry unless such an order lowers it. All this is at 0 K, for perfectly ordered crystals, without zero-point energy, spin–orbit coupling, a Hubbard U or long-range dispersion forces. Here r²SCAN relaxes each crystal first and searches its magnetic orders. HSEsol then relaxes it again on a coarser k-mesh, and its energy is corrected to the usual mesh by the change that r²SCAN shows between the two. In HSE06, where we tested it, that leaves an error of about 2 meV per atom in an insulator, and up to 20 in a metal. Where both functionals give a crystal no moments and a gap of over 0.15 eV, and r²SCAN shows that the coarser mesh displaces its structure, that is corrected in the same way.", "caveats": ["HSEsol keeps HSE06's screening length, which HSE06's authors chose partly by its agreement with 13 solids' measured band gaps."]}, "notes": ["HSEsol began from r²SCAN's result, and ran on a coarser k-mesh. Its energy is corrected to the usual mesh by the change that r²SCAN shows between the two, which in a metal leaves it uncertain by 5 to 20 meV per atom."], "values": {"volume_Å3_per_atom": 18.55, "density_g_per_cm3": 15.5, "formation_energy_eV_per_atom": 0.017, "band_gap_eV": 0.0, "magnetic_order": "ferromagnetic", "net_spin_moment_μB_per_formula_unit": 0.31, "largest_atomic_spin_moment_μB": 0.19}, "structure": {"cell": {"a": 5.26, "c": 9.29}, "sites": [["La", "4f", "1/3", "2/3", 0.0645], ["Os", "2a", 0, 0, 0], ["Os", "6h", 0.8313, 0.6626, 0.25]], "relaxed_in": "HSEsol", "starting_structure": "a calculated one from the Materials Project", "before_relaxation": {"space_group": "P6_3/mmc", "cell": {"a": 5.346, "c": 9.327}, "sites": [["La", "4f", "1/3", "2/3", 0.0651], ["Os", "2a", 0, 0, 0], ["Os", "6h", 0.8308, 0.6616, 0.25]]}}, "notes_on_the_results": {"notes": ["Relaxed LaOs₂: space group P6_3/mmc, 12 atoms in the primitive cell, 18.55 Å³ per atom, 15.50 g/cm³", "Neighbours: La has 12 Os (3 at 3.10, 6 at 3.14 and 3 at 3.28 Å) and 4 La (3 at 3.26 and 1 at 3.45 Å). Os1 has 6 Os at 2.79 Å and 6 La at 3.10 Å [icosahedron]. Os2 has 6 Os (2 at 2.60, 2 at 2.66 and 2 at 2.79 Å) and 6 La (4 at 3.14 and 2 at 3.28 Å) [icosahedron].", "Formation energy: 0.017 eV per atom, from double hcp La (space group P6_3/mmc) and hcp Os (space group P6_3/mmc).", "Magnetism: ferromagnetic, with a net moment of 0.31 μB per formula unit (μ₀M = 0.065 T). The moments within atomic spheres, whose radii are about 0.4 of each atom's shortest bond and so grow with it, are Os1 0.06, Os2 0.19 μB. r²SCAN gives smaller moments or none. These came from a start with parallel high spins in HSEsol, which ended 4 meV per atom below its run from r²SCAN's state, before any atom moved. Opposed spins of that size weren't tried, so they may lie lower.", "r²SCAN had relaxed the crystal to 19.17 Å³ per atom.", "Band gap (HSEsol): none, so it is a metal."]}, "run_times": {"this_calculation": ["r²SCAN single point, 12 runs (12 atoms): from 10 s (75 k-points) to 40 s (196 k-points, spin-polarised, light settings) on 4 vCPUs (Intel Xeon), summing to 5.4 min.", "r²SCAN single point, 6 runs (spin-polarised): from 13 s to 42 s (both of those: 12 atoms, 600 k-points) on 16 vCPUs, summing to 2.5 min.", "r²SCAN relaxation, 2 runs (12 atoms): 12 s (245 k-points, 7 steps) and 31 s (486 k-points, 4 steps) on 16 vCPUs.", "HSEsol single point, 3 runs (12 atoms, 75 k-points): from 48 s to 3.7 min (spin-polarised) on 16 vCPUs (AMD EPYC), summing to 7.4 min.", "HSEsol relaxation, 2 runs (12 atoms, 75 k-points, 7 steps): 3.7 min and 8.7 min (spin-polarised) on 16 vCPUs (AMD EPYC).", "Together these used 6.5 vCPU-hours."]}}